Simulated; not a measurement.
{"formula": "K2PtS2", "space_group": "Immm", "property": "band gap", "method": {"name": "HSE06, without phonons or spin–orbit coupling, but for the values that name the coupling", "program": "our DFT code", "known_error": "In our tests on nine compounds of Pd, Pt or Ir without moments, none an oxide, fluoride or chloride, HSE06 missed the measured gap by 0.3 eV on average, either way."}, "notes": ["HSE06's band edges were sought on its k-mesh, at points where the ground state's bands lie at or near their edges, and where its own levels pointed to a narrower gap. So a place that symmetry doesn't fix is usually taken from those bands, and is only rough.", "The change that spin–orbit coupling makes to the gap is from HSE06 made self-consistent with it.", "Coordinates of k are in the reciprocal axes of the conventional cell."], "values": {"band_gap_eV": 2.38, "gap_type": "indirect", "valence_top_at": "near k = (0.47, 0, 0)", "conduction_bottom_at": "near k = (0.26, 0.5, 0)", "least_direct_gap_eV": 3.05, "least_direct_gap_at": "near k = (0.2, 0.46, 0.06)", "band_gap_with_spin_orbit_eV": 2.39, "least_direct_gap_with_spin_orbit_eV": 2.97}, "structure": {"cell": {"a": 3.617, "b": 7.106, "c": 9.402}, "sites": [["K", "4i", 0, 0, 0.3069], ["Pt", "2b", 0, 0.5, 0.5], ["S", "4g", 0, 0.2163, 0]], "relaxed_in": "r²SCAN", "starting_structure": "a measured one from the Crystallography Open Database"}, "ground_state": {"method": "r²SCAN", "program": "our DFT code", "energy_above_hull_meV_per_atom": 0, "band_gap_eV": 1.49, "band_gap_with_spin_orbit_eV": 1.49, "magnetic_order": "none"}, "notes_on_the_results": {"notes": ["The remaining notes are on the crystal's structure and ground state.", "An estimate puts this formula's other structure higher. It rests on a stored DFT result in VASP's r²SCAN+D3, shifted by a fit to the scale of our DFT code's r²SCAN. Only the shift depends on a structure that a learned potential relaxed."]}, "run_times": {"this_property": ["Our DFT code, HSE06 single point with band energies, 2 runs (5 atoms): 6 s (45 k-points, bands at 4 k-points) and 13 s (135 k-points, bands at 10 k-points) on 16 vCPUs (AMD EPYC).", "Our DFT code, HSE06+SOC single point with band energies (5 atoms, 45 k-points, bands at 4 k-points): 30 s on 16 vCPUs (AMD EPYC).", "Together these used 13 vCPU-minutes."]}}